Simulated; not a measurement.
{"step": "Ti(NH)Cl3* → Ti(HCl)NCl2*", "face": "TiN(100)", "about": "Part of a network of reactions for the thermal atomic layer deposition of TiN on itself. The slab was cut from the crystal at rev-vdW-DF2's lattice (a = 4.230 Å), and is 6.4 Å thick, with its lowest 50% of atoms held and N and Ti outermost. In rev-vdW-DF2 it had the lowest surface energy of 6 endings with the film's own formula, of 6 low-index faces that aren't polar, each in its smallest cell. In rev-vdW-DF2's tests of this slab with Cl, CO and an adatom, a finer k-mesh than the energies' moved an energy of adsorption by up to 0.03 eV (1.4%), a wider cell (where the site was the same) by 0.010 eV (0.5%), and more held layers by 0.12 eV (6.2%), where the percentages are of those energies' mean size. Its low work function can bring the program's warning of density in the vacuum, but 7.5 Å more vacuum moved the energies of NH₃, NH₂ and Br by under 0.001 eV (0.1% of their binding). Vibrations are taken on a rigid slab, so by the reduced mass the stretch of a bond to one of its N, other than H's, can be a quarter or more too low.", "method": "Plane-wave PAW DFT in our DFT code. rev-vdW-DF2 made the structures and vibrations, from starts that learned potentials proposed, and r²SCAN+rVV10, optB88-vdW and RPBE are single points on those structures. optB88-vdW is close kin to rev-vdW-DF2, so their agreement shows little, and RPBE has no dispersion, so it binds large fragments too weakly. A star marks what is adsorbed. Each fragment is alone in its cell on a clean face, where a film that grows is crowded and rough. Energies are electronic, with no zero-point energy unless they say so. The slab is Ti48N48, with its lowest 48 atoms held, in a cell of 1.07 nm² by 25 Å, with a dipole correction. Its k-mesh is 2×2 shifted for structures and 3×3 for energies, which are extrapolated from a Gaussian smearing of 0.2 eV. Each energy had a search for lower electronic states. rev-vdW-DF2's also tested for a magnet, and the other methods have spin only where it found one. Wavenumbers are with the slab held still, so by the reduced mass the stretch of a bond to one of its atoms is too low, by up to about half where that atom is much the lighter. Reactants and products are each at their lowest found, and apart, from runs that aren't among those timed here. Atoms count as bonded within 1.22 times the sum of their covalent radii plus 0.1 Å, and hollows of different stacking aren't told apart.", "search": "The learned potential PET-MAD began 36 scans and 80 guesses with the bonds half made, and refined the lowest, which it also tried at 24 other places. Another learned potential climbed from 32 copies of the lowest tops. DFT tried 1 of the lowest paths, and a lower one may exist. Moves between sites and conformers are taken to be faster than the step. One calculator jumped between all these structures, which is the likely cause of any warning on its trajectory's energy.", "known_errors": ["Against 15 barriers of small molecules on Ru, Rh, Ir and NiAl, derived from measurements (three are those of functionals that match molecular beams, one of them RPBE), the mean absolute error was 0.41 eV (46% of the mean size) in rev-vdW-DF2, 0.50 (55%) in r²SCAN+rVV10, 0.35 (39%) in optB88-vdW and 0.16 (18%) in RPBE. On average rev-vdW-DF2 put the 7 from the gas 0.56 eV (77%) too low, the 5 splittings on the surface 0.29 eV (31%) too low and the 3 recombinations 0.28 eV (22%) too high. In rev-vdW-DF2, 29 differences between them of over 0.2 eV (0.87 on average) were 58% off, and 86% had the right sign. So rev-vdW-DF2 missed our pass mark (0.2 eV and 25%, with differences under 50% off and 85% right in sign). RPBE met it. Trends between faces are barely tested. No measured case had a halogen, a precursor or a large ligand, or was on Mo or a silicide.", "In all 26 whole reactions that were checked against tabulated enthalpies (of metal halides, carbonyls and RuO₄), all four methods put the way from the gaseous precursor to the film too far uphill, by a mean 1.6 to 1.9 eV a molecule (47% to 57% of the mean size). Their spread doesn't show this error, and how it's shared among the steps is unknown.", "A random 162 steps were searched again on PET-MAD alone, about three times as hard and from another seed. In rev-vdW-DF2 its top was over 0.1 eV lower (about 14% of a typical barrier) in 24, and that much higher in 11. Only 10 of the lower ones were converged saddles that lead to the products, and those were at most 0.5 eV lower.", "As a test of the program alone, VASP made r²SCAN+rVV10 single points on the same structures for 1099 steps of smaller fragments without spin. Its barriers differed from our DFT code's by a mean 0.004 eV (0.6% of their mean size), and by at most 0.03."], "outcome": "The top is a saddle that was converged on DFT's forces, with a negative curvature along its mode. DFT relaxations from its two sides gave the structures before and after it. Those could stop at 0.05 eV/Å, so either may be a shelf and no true minimum.", "top_above_the_reactants_eV": {"rev-vdW-DF2": 2.5, "r²SCAN+rVV10": 2.7, "optB88-vdW": 2.53, "RPBE": 2.13, "range": "0.57 eV, 23% of their mean size (0.20 eV without RPBE)"}, "reaction_energy_eV": {"rev-vdW-DF2": 2.29, "r²SCAN+rVV10": 2.46, "optB88-vdW": 2.31, "RPBE": 2.17, "range": "0.29 eV, 13% of their mean size (0.17 eV without RPBE)", "signs": "agree"}, "rates": {"about": "By transition-state theory, at kT/h over the highest in free energy of the top and the two sides, with no tunnelling, diffusion or count of equivalent paths. Where two fragments meet, a constant is per site, and is to be multiplied by both coverages. The adsorbate's atoms vibrate harmonically on a rigid slab, with imaginary modes and those under 50 cm⁻¹ raised to that, which understates the entropy of what is loosely bound.", "°C": [200, 300, 400], "forward": {"rev-vdW-DF2_zero_point_change_to_the_top_eV": -0.08, "rev-vdW-DF2_prefactor_over_the_top_at_300_°C_per_s": "1.3e+14", "log10_rate_constant_per_s": {"rev-vdW-DF2": [-11.8, -7.2, -4.0], "r²SCAN+rVV10": [-13.8, -8.9, -5.4], "optB88-vdW": [-12.1, -7.4, -4.2], "RPBE": [-8.7, -4.7, -1.9], "range": [5.1, 4.2, 3.5], "range_without_RPBE": [2.0, 1.7, 1.4]}}, "backward": {"rev-vdW-DF2_zero_point_change_to_the_top_eV": -0.01, "rev-vdW-DF2_prefactor_over_the_top_at_300_°C_per_s": "3.3e+13", "log10_rate_constant_per_s": {"rev-vdW-DF2": [11.2, 11.7, 12.0], "r²SCAN+rVV10": [11.0, 11.5, 11.8], "optB88-vdW": [11.2, 11.6, 12.0], "RPBE": [13.0, 13.1, 13.1], "range": [2.0, 1.6, 1.3], "range_without_RPBE": [0.2, 0.2, 0.2]}}}, "in_rev-vdW-DF2": {"apart": {"Ti(NH)Cl3*": "Ti to 1 N and 4 Ti; Cl to 1 Ti (×3); N to 1 Ti", "Ti(HCl)NCl2*": "Ti to 1 N and 4 Ti; Cl to 1 Ti (×3); N to 1 Ti"}, "along_the_path": {"before": {"eV_against_the_top_on_the_structures_mesh": -1.65, "parting_N5–H6_Å": 1.02, "forming_Cl2–H6_Å": 3.58, "bonded": "Ti to 1 N and 3 Ti; Cl to 1 Ti (×2); N to 1 Ti"}, "top": {"eV_against_the_top_on_the_structures_mesh": 0.0, "parting_N5–H6_Å": 2.99, "forming_Cl2–H6_Å": 1.3, "bonded": "Ti to 1 N and 4 Ti; Cl to 1 Ti (×2); N to 1 Ti"}, "after": {"eV_against_the_top_on_the_structures_mesh": -0.03, "parting_N5–H6_Å": 3.88, "forming_Cl2–H6_Å": 1.3, "bonded": "Ti to 1 N and 4 Ti; Cl to 1 Ti (×2); N to 1 Ti"}}, "at_the_top": {"bonds_to_the_slab_Å": {"Ti1–N(s)": [2.03], "Ti1–Ti(s)": [2.77, 3.1, 3.11, 3.39], "Cl3–Ti(s)": [2.58], "Cl4–Ti(s)": [2.57], "N5–Ti(s)": [1.9]}, "own_bonds_Å": {"Ti1–Cl2": 2.87, "Ti1–Cl3": 2.38, "Ti1–Cl4": 2.39, "Ti1–N5": 1.71, "Cl2–H6": 1.3}, "bader_charge_e": -0.79, "bader_charges_e": {"Ti1": 1.71, "Cl2": -0.28, "Cl3": -0.69, "Cl4": -0.69, "N5": -1.14, "H6": 0.31}, "work_function_eV": {"clean": 3.17, "with_it": 3.76}, "d_band_centre_of_the_bonded_atoms_when_clean_eV": 0.79, "largest_move_of_a_slab_atom_Å": 0.3, "wavenumbers_cm-1": "142i 48 58 78 87 94 115 172 183 199 237 261 318 323 376 563 844 2812", "structure_Å": "Ti1 0.00 0.00 2.14; Cl2 0.02 -0.12 5.01; Cl3 2.13 0.99 2.52; Cl4 -2.36 0.07 2.52; N5 0.32 -1.68 2.03; H6 -0.65 -1.21 4.82; Ti(s) -2.22 -0.11 -0.04; Ti(s) 0.36 -1.87 0.14; Ti(s) 2.07 0.75 -0.04; Ti(s) -0.50 2.45 -0.15; N(s) -0.07 0.32 0.14"}}, "notes": ["In RPBE the top lies below the reactants or the products, so the barrier is only the rise to the higher of those."], "doubts": ["Some of these results are doubtful; see the notes after them."], "notes_on_the_results": {"doubts": ["Ti(HCl)NCl2* is 0.18 eV higher in rev-vdW-DF2 in the lowest pose found with no bond past the usual limit."]}, "run_times": ["a search for a fragment's poses with the learned potential PET-MAD (102 atoms): 626 s on 16 vCPUs (Intel Xeon).", "a search for a step's saddles with the learned potential PET-MAD (102 atoms): 1,403 s on 16 vCPUs (AMD EPYC).", "rev-vdW-DF2 search for a saddle and its ends in our DFT code, with the learned potential PET-MAD choosing the steps, 2 runs (102 atoms): 148 to 434 s each on 16 vCPUs (AMD EPYC).", "rev-vdW-DF2 relaxation of a slab in our DFT code (96 atoms): 72 s on 16 vCPUs (Intel Xeon).", "rev-vdW-DF2 single point on a slab in our DFT code, with a search for lower electronic states, 3 runs (96 to 102 atoms): 53 to 548 s each on 16 vCPUs (AMD EPYC, Intel Xeon).", "r²SCAN+rVV10 single point on a slab in our DFT code, with a search for lower electronic states, 2 runs (96 to 102 atoms): 141 to 617 s each on 16 vCPUs (AMD EPYC, Intel Xeon).", "optB88-vdW single point on a slab in our DFT code, with a search for lower electronic states, 2 runs (96 to 102 atoms): 53 to 172 s each on 16 vCPUs (AMD EPYC, Intel Xeon).", "RPBE single point on a slab in our DFT code, with a search for lower electronic states, 2 runs (96 to 102 atoms): 125 to 157 s each on 16 vCPUs (Intel Xeon).", "searches for saddles and their ends with a learned potential, and not DFT (102 atoms): 46 s on one shared H100.", "rev-vdW-DF2 force constants of an adsorbate by finite differences in our DFT code (102 atoms): 768 s on 16 vCPUs (Intel Xeon)."]}